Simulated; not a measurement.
{"formula": "ZnFeO3", "space_group": "P-1", "property": "magnetocrystalline anisotropy and orbital moments", "method": {"name": "r²SCAN with spin–orbit coupling, by second variation with a local stand-in for r²SCAN's exchange–correlation kernel in the spins' response", "program": "dft", "known_error": "Our tests hardly cover such a crystal, and so don't give its error."}, "notes": ["These values belong to the calculated collinear order, which may well not be the real one, and another order would have others.", "Orbital moments are means over a site's atoms, within atomic spheres, in second variation, and positive where parallel to the atom's spin.", "None of the insulators with first-row d³ or high-spin d⁵ ions that we set against measurement had a measured anisotropy over 0.3 meV per magnetic atom. Where the calculated one was larger, PBE and r²SCAN have differed by as much as a factor of two or three.", "The finest k-mesh has 640 points, with 117 empty bands and a smearing of 0.05 eV.", "An element's sites are numbered as they come in the structure.", "The remaining notes are on the crystal's structure and ground state.", "In our tests on oxides, the gap in r²SCAN with a U missed measured ones by 0.5 eV on average, and was about as often too wide as too narrow.", "r²SCAN+U can choose the wrong magnetic order, or give one to a crystal that really has none."], "caution": "Some of these results are doubtful; see the notes after them.", "values": {"anisotropy_constant_MJ_per_m3": 3.17, "anisotropy_energy_meV_per_magnetic_atom": 1.0, "easy_axis": "[1 −0.61 −0.66]", "hard_axis": "[1 0.24 0.48]", "direction_is_clear_of_the_known_error": null, "orbital_moments_μB": {"spins along [1 −0.61 −0.66]": {"Fe": -0.001, "O2": -0.002, "O1": 0.004}, "spins along [−0.04 1 −0.81]": {"Fe": 0.014, "O2": 0.001, "O1": 0.002}}}, "structure": {"cell": {"a": 4.947, "b": 5.004, "c": 5.323, "alpha": 62.48, "beta": 65.92, "gamma": 62.9}, "sites": [["Zn", "2i", 0.1352, 0.1344, 0.0901], ["Fe", "2i", 0.3463, 0.3406, 0.4625], ["O", "2i", 0.0814, 0.4452, 0.2506], ["O", "2i", 0.2653, 0.9627, 0.7319], ["O", "2i", 0.449, 0.7161, 0.2697]], "relaxed_in": "r²SCAN+U (U = 2.5 eV on Fe)", "starting_structure": "a calculated one from the Materials Project"}, "ground_state": {"method": "r²SCAN+U", "program": "dft", "energy_above_hull_meV_per_atom": 107, "magnetic_order": "antiferromagnetic", "kind_of_order_is_decided_in_this_method": false}, "notes_on_the_results": {"notes": ["In the calculated order, spins are opposed in all of the Fe–Fe pairs at 2.88 Å and in all at 2.93 Å. The real crystal's pattern can be another.", "These values may be far off, even in sign, since it is an insulator whose Fe has 4 of one spin's d orbitals, and none of the other's, over 80% full.", "Spin–orbit coupling is added to the collinear state by second variation. In r²SCAN the spin moments within atomic spheres are Fe ±3.03, O3 ±0.04, O2 ±0.06, O1 ±0.04 μB. This calculation leaves out the U, so its moments and gap differ from the ground state's. Without spin–orbit coupling, and on a rough k-mesh, the gap is about 0.8 eV.", "The easiest direction comes out as [1 −0.61 −0.66]. Spins along [−0.04 1 −0.81] cost 1.00 meV per magnetic atom more, and along [1 0.24 0.48], the hardest, 1.06. The barrier between the first two is K = 3.17 MJ/m³.", "In meV per magnetic atom, the energy along [−0.04 1 −0.81] less that along [1 −0.61 −0.66] is made of +1.00 from spin–orbit coupling in second variation and +0.00 from the dipolar fields of every atom's moment, an anion's too (without a sample's shape). Half the change in each element's spin–orbit energy is Zn +0.03, Fe +1.04, O −0.06. That splits what two elements cause together equally between them, and would add up to the first part if second order were exact.", "The anisotropy is for 0 K, and includes the dipolar energy. We haven't tested the orbital moments against measurements. The anisotropy belongs to the distorted crystal, and can be quite different in space group R-3, with which the relaxation began.", "The remaining notes are on the crystal's structure and ground state.", "The crystal's relaxation began in space group R-3 with 10 atoms in the primitive cell, and didn't keep that symmetry.", "The magnetic order is undecided, since the states that were compared may fill their orbitals differently.", "Against the structure on which the magnetic orders were first compared, the lowest one's relaxation strains the crystal by up to 4.7% and shifts atoms by up to 0.10 Å."]}, "run_times": {"this_property": ["r²SCAN single point with force-theorem magnetic anisotropy, 2 runs (20 atoms, 80 k-points, spin-polarised): 71 s and 4.7 min (640-point k-mesh for the non-self-consistent bands) on 16 vCPUs (AMD EPYC).", "pymatgen, Ewald sums of magnetic dipoles: 1 s on 4 vCPUs (Intel Xeon).", "Together these used 93 vCPU-minutes."]}}